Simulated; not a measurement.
{"formula": "NdSmO2(O2)", "space_group": "Cm", "property": "refractive index and optical absorption", "method": {"name": "r²SCAN by independent particles, moved to HSE06's gap, without excitons, local fields, phonons or spin–orbit coupling", "program": "our DFT code", "known_error": "We have no test with 4f electrons held in the core, and in our tests on 54 other crystals with direct gaps over 1.2 eV, it missed the refractive index measured below the gap by 3% on average."}, "notes": ["Coordinates of k are in the reciprocal axes of the conventional cell.", "The remaining notes are on the crystal's structure and ground state.", "Nd and Sm are calculated as trivalent, with their 4f electrons held in the core, so those moments and levels are left out. Their PAW files are pslibrary's, regenerated with an added f projector that was set by agreement with VASP.", "Sm's empty 4f level may really lie below the conduction band, and narrow the gap.", "The gap in r²SCAN is usually too narrow, unless a real 4f level lies inside it."], "structure": {"cell": {"a": 6.673, "b": 3.996, "c": 6.461, "beta": 97.97}, "sites": [["Nd", "2a", 0, 0, 0], ["Sm", "2a", 0.3964, 0, 0.4618], ["O", "2a", 0.0472, 0, 0.3773], ["O", "2a", 0.3512, 0, 0.0933], ["O", "2a", 0.62, 0, 0.7984], ["O", "2a", 0.7773, 0, 0.656]], "relaxed_in": "r²SCAN", "starting_structure": "a calculated one from the Alexandria database"}, "values": {"refractive_index_at_long_wavelengths": 1.95, "electronic_permittivity": 3.82, "refractive_index_at_589_nm": 1.98, "refractive_index_at_589_nm_by_polarisation": {"at 42° from c": 1.94, "along b": 1.95, "at 35° from a": 2.06}, "birefringence_at_long_wavelengths": 0.109, "birefringence_at_589_nm": 0.117, "abbe_number": 44, "onset_of_direct_absorption_at_1_per_μm_eV": 5.6, "onset_above_band_gap_eV": 0.28, "onset_of_direct_absorption_at_10_per_μm_eV": 5.81, "direct_absorption_at_589_nm_per_μm": 0, "efficiency_of_an_ideal_solar_cell_0.5_μm_thick_by_direct_absorption_percent": 0.0}, "ground_state": {"method": "r²SCAN", "program": "our DFT code", "energy_above_hull_meV_per_atom": 2, "magnetic_order_without_4f_moments": "none"}, "notes_on_the_results": {"notes": ["Every transition is moved up by 1.17 eV, which makes the least direct gap 5.55 eV, as in HSE06. The band gap in HSE06 is 5.33 eV, and without phonons nothing is absorbed between the two.", "The transition across r²SCAN's least direct gap, at a point near k = (0.98, 0.3, −0.52), is weak: its Kane energy 2|p|²/m is 0.06 eV, as a mean over polarisations. The first transition at that point whose mean Kane energy is 1 eV or more lies 1.36 eV higher.", "Some polarisation reaches 1 per μm at 5.58 eV, and at 5.79 eV all of them do, a spread of 0.21 eV. The first polarisation lies along b and the last at 24° from c, 90° apart.", "Up to 13 eV, the mean ε₂, smoothed by 0.1 eV, has peaks of 5.5 at 9.1 eV and 10 at 11.4 eV.", "Local fields, which are strong in a molecule or a molecular ion, would lower the index most along its bonds, and can halve the birefringence. The 4f electrons of Nd and Sm are held in the core, so every transition from or to them is missing, and the real crystal can absorb light below these onsets.", "The onsets share the error of HSE06's gap. In our tests on crystals other than halides to which it gave 4 to 6 eV, HSE06 missed 14 measured band gaps by 0.4 eV on average, nearly always too narrow, and 28 edges of absorption by as much, either way."]}, "run_times": {"this_property": ["Our DFT code, HSE06 single point with band energies (6 atoms, 64 k-points, bands at 10 k-points): 60 s on 16 vCPUs (Intel Xeon).", "Our DFT code, r²SCAN single point with independent-particle optics, 2 runs (6 atoms, 196 k-points): 25 s (1 k-point for the optics, 22 empty bands) and 3.6 min (29 empty bands, k·p interpolation between the k-points) on 4 vCPUs (Intel Xeon).", "Together these used 32 vCPU-minutes."]}}